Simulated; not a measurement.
{"title": "Selective deposition: a molecule's loss from a full layer of SiMe₂(nOct)(NMe₂) [(dimethylamino)dimethyl(octyl)silane] on methylated amorphous SiO₂ (a model of SiOCH), with 2.8 Si–CH₃ and 1.4 OH per nm², by H₂ [hydrogen]", "notation": "A star marks what is bound to the surface. Where an atom or a bond is called the face's, it may be the layer's.", "scope": "Only a few sorts of loss were searched, and “the by-product” is whatever leaves the layer. No other isomer of what leaves was searched.", "series": [{"series": "Selective deposition: a molecule's loss from a layer of SiMe₂(nOct)(NMe₂) [(dimethylamino)dimethyl(octyl)silane] on each surface, by H₂ [hydrogen]", "what_changes": "the surface"}, {"series": "Selective deposition: a molecule's loss from a layer of each inhibitor on methylated amorphous SiO₂ (a model of SiOCH), with 2.8 Si–CH₃ and 1.4 OH per nm², by H₂ [hydrogen]", "what_changes": "the inhibitor"}, {"series": "Selective deposition: a molecule's loss from a layer of SiMe₂(nOct)(NMe₂) [(dimethylamino)dimethyl(octyl)silane] on methylated amorphous SiO₂ (a model of SiOCH), with 2.8 Si–CH₃ and 1.4 OH per nm², by each co-reactant", "what_changes": "the co-reactant"}], "method": {"slab": "The slab was cut from a glass that the learned potential PET-MAD-S 1.6 quenched from the melt, and that r²SCAN+rVV10 relaxed to zero stress. Its lower part is held, and the cut bonds there are capped with H or OH. That potential chose which silanols to condense, and CH₃ then took the place of four of the six OH that were left. One OH lies in the open, and the other is sheltered, on a Si that also bears a CH₃. r²SCAN+rVV10 relaxed that, and found none of a learned potential's annealed forms lower. It carries a layer of SiC₁₀H₂₃ from SiMe₂(nOct)(NMe₂), held by Si–O bonds, in place of some of the face's H (SiMe₂(nOct)(NMe₂) + H* → SiC₁₀H₂₃* + C₂H₇N), with 1 in the cell, or 0.7 per nm². Learned potentials proposed that packing, and it's full by our own criterion. For each sort of loss up to three molecules were tried, from the half that the potential finds better held (or the nearest pairs, for a disulfide), and the easiest is given. A weaker one may go sooner, and the last ones later. For this record DFT relaxed all but the 34 held atoms of the slab's 142 (Si₃₀C₁₄H₄₂O₅₆), in a periodic cell of 12.05 by 12.04 Å at 91° (1.45 nm²) that is 30 Å high.", "dft": "Plane-wave PAW DFT in our DFT code, with a cutoff of 540 eV (around which the plane waves fade out), the Γ point alone, Gaussian smearing of 0.01 eV and a dipole correction. Each gas is one molecule in a box, at the same cutoff. Structures were converged on r²SCAN+rVV10's own forces, to 0.03 eV/Å unless a doubt says otherwise, by our optimiser, in which a learned potential only chooses the next point. Each energy is then a single point with a search for lower electronic states, magnetic ones included. The values in HSE06-D3(BJ), optB88-vdW, rev-vdW-DF2 and ωB97M-V are such single points on r²SCAN+rVV10's structures, and not those methods' own minima or saddles. VASP 6.6.1 repeated r²SCAN+rVV10's single points, with its own PAW datasets and a cutoff of 600 eV.", "search_for_poses": "The bound state is the lowest unreacted one that the searches for reactions met, so only places near the reacting sites were tried.", "search_for_reactions": "The sorts of reaction were chosen by rule, from the molecule's groups and the face's sites. Each was searched with the potential PET-MAD (PET-MAD-S 1.6, learned from r²SCAN without spin), with D3(BJ) added, from many docked starts at a few sites of each kind, by climbing from half-made bonds and by driving them. DFT followed the likeliest paths of the likeliest sorts, going by their tops and by how firmly their products are held. A product is its own path's, and a lower one may lie at another site. A saddle has a negative curvature in DFT, and was followed down on both sides. No barrier was searched for between the gas, the bound state and a path's own start. A lower path, or another reaction altogether, may exist.", "warnings": "The optimiser's points go through the program's interface for dynamics, which can warn of a trajectory's energy whenever the search jumps to an unrelated structure. A real change of electronic state at a given structure shows against its single point, and is then listed as a doubt.", "states": "All of these are r²SCAN+rVV10's, unless a key names another method. An atom's number is its place in the cell, and a bonded neighbour is any atom within about 1.3 times the sum of the covalent radii, which at a saddle can be a mere contact. Energies count from the surface before the step, with any arriving gas far away. An imaginary wavenumber is from DFT's curvature along a direction that the optimiser's model gave, so its size is a lower limit. A slab's gap and edges are those of the whole thin slab at its k-points, surface states and underside included, so they aren't the material's own. Where a molecule has no bound empty level, its LUMO is a state of its box. The dipole is the whole cell's, and is positive where its positive end is on top. Lists of vibrations hold the other atoms still, and so can give a smaller imaginary one. Positions are those of the molecule and the atoms that hold it, with the vacuum along +z."}, "known_errors": ["This method's transition states missed our check against measurements: r²SCAN+rVV10 put 18 of 19, mostly of small molecules on silicon and metals, lower against the gas than experiments do, and was off by 0.38 eV on average (76% of their mean size, or 3.7 decades in a rate at 250 °C), and rev-vdW-DF2 by 0.30 eV (59%). A second check judged r²SCAN+rVV10's mean errors by pass marks that we fixed beforehand. Its measurements are mostly of small molecules, and its desorptions mostly of weakly bound ones, near 200 K. The 55 free-energy barriers to desorption from metals were 22% off, mostly too high, which passes, but is no better than guessing one value for all (rev-vdW-DF2 was 30% off, mostly too low, and misses). Without Au and Ag r²SCAN+rVV10's error is 32%, which would miss. The 31 on bare oxides and graphite were 18% off, which passes (rev-vdW-DF2 was 29% off, and misses). The 20 prefactors of desorption were 1.5 decades off, mostly too high, which only just passes, but is no better than guessing one value for all. The 16 free-energy barriers to a first reaction on metals were 26% off, mostly too low, which misses (rev-vdW-DF2 was 26% off, mostly too low, and misses). The 14 free-energy barriers to a layer's decomposition on metals were 51% off, mostly too high, which misses, and is no better than guessing one value for all (rev-vdW-DF2 was 50% off, and misses). The worst was four times too high, in a perfect layer that left its fragments no free site, and 3 more layers gave no value. The 10 chances that a precursor reacts at a collision were 4.2 decades off, too high in 8, which misses, and is no better than guessing one value for all (rev-vdW-DF2 was 4.0 decades off, too high in 8, and misses). About half of those references are our estimates from the dose that saturates a face, whereas the calculation is for its best site. The 12 chances that H₂ or CH₄ reacts at a collision with a metal were 1.6 decades off, too high in 12, which passes (rev-vdW-DF2 was 1.0 decades off, too high in 10, and passes). The 43 full layers' densities were 27% off, which misses. On metals the outcome was right for 42 of 43 molecules that react on heating, and 18 of 27 that leave whole, which misses. Another 5 of its slowest cases hadn't ended. No rate was checked for a precursor of Mo, Ru or Hf, on a native oxide, or for any precursor on a layer.", "Outside the rates, energies are electronic ones, extrapolated to no smearing, with no zero-point, thermal or entropy terms and no spin–orbit coupling. They hold for this slab and coverage, and the slab's size wasn't varied for this case.", "The layer is one small, perfect patch, and its neighbours' rearranging adds noise to every energy. A molecule beside a gap, a step or an earlier loss may go much sooner. One that has made further bonds to the face or to its neighbours, which this layer leaves out, may go much later.", "These are calculated steps on ideal slabs, and no forecast of whether or where a film grows, even where the methods agree. A rule that we built on such steps called 22 of 50 published cases of selective deposition rightly (44%), where always saying “no selectivity” gets 25.", "The SiOCH slab may not be in its lowest form. "], "doubts": ["This is one patch of 1.5 nm² of one glass, whose sites differ from each other and from other patches'. It has strained small rings, and hollows about 5 Å deep. Its methyls are all on top, where a real low-k film also has them inside, and often pores."], "binding": {"value": {"quantity": "adsorption energy, which is negative where it binds. With its sign turned it's the barrier to desorption, if none lies in the way of adsorption", "eV": {"r²SCAN+rVV10": -0.08, "HSE06-D3(BJ)": -0.1, "optB88-vdW": -0.13, "rev-vdW-DF2": -0.09, "ωB97M-V": -0.1, "r²SCAN+rVV10 in VASP": -0.08}, "agreement": "The slab's 5 methods with dispersion agree on the sign, and span 0.05 eV, about a value near zero."}, "held_by": "no bond or hydrogen bond, going by distances", "shortest_distances_Å": {"its H to the face's O": 2.61}, "states": {"the surface alone": {"bonded_neighbours_Å": {"O106": "Si71 1.60, Si109 1.66", "H142": "C125 1.10"}, "bader_charges_e": {"O106": -1.69, "H142": 0.0}, "gap_eV": {"r²SCAN+rVV10": 5.34, "HSE06-D3(BJ)": 6.21}, "band_edges_from_the_vacuum_eV": {"r²SCAN+rVV10": {"highest_filled": -6.56, "lowest_empty": -1.23}, "HSE06-D3(BJ)": {"highest_filled": -7.2, "lowest_empty": -0.99}}, "dipole_e_Å": 0.01}, "the free molecule": {"bonded_neighbours_Å": {"H143": "H144 0.74", "H144": "H143 0.74"}, "bader_charges_e": {"H143": 0.0, "H144": 0.0}, "homo_lumo_gap_eV": {"r²SCAN+rVV10": 10.91, "HSE06-D3(BJ)": 11.49}}, "the bound molecule": {"bonded_neighbours_Å": {"O106": "Si71 1.60, Si109 1.66", "H142": "C125 1.10", "H143": "H144 0.74", "H144": "H143 0.74"}, "bader_charges_e": {"O106": -1.69, "H142": 0.0, "H143": -0.01, "H144": 0.01, "sum over the atoms from the gas": 0.0}, "gap_eV": {"r²SCAN+rVV10": 5.37, "HSE06-D3(BJ)": 6.24}, "dipole_e_Å": 0.02}}, "vibrations": {"method": "r²SCAN+rVV10, harmonic, with imaginary wavenumbers written as negative", "moving_atoms": "H2", "zero_point_energy_less_the_reactants_eV": 0.06, "wavenumbers_per_cm": [4385, 284, 232, 215, 177, 73]}, "positions_Å": "Si71 10.32 0.70 14.51; O106 11.20 0.86 15.84; Si109 11.11 0.74 17.49; C125 12.77 0.15 18.09; H142 13.54 0.73 17.55; H143 14.24 2.03 15.17; H144 13.51 1.93 15.22"}, "reactions": [{"sort": "the group's removal with the co-reactant", "equation": "C₁₀H₂₃Si* + H₂ → C₁₀H₂₄Si + H*", "reacting_bonds": {"where_the_path's_search_began": "with its hydrogen going to an O atom bonded to two Si, for the first molecule that was tried", "bonds_to_form": ["Si109–H143", "H144–O106"], "bonds_to_break": ["H143–H144", "Si109–O106"]}, "outcome": "One saddle was found on the path.", "doubts": ["Some of these results are doubtful; see the notes after them."], "values": [{"quantity": "barrier, from the bound molecule to the highest saddle", "eV": {"r²SCAN+rVV10": 2.63, "HSE06-D3(BJ)": 2.64, "optB88-vdW": 2.6, "rev-vdW-DF2": 2.53, "ωB97M-V": 2.78, "r²SCAN+rVV10 in VASP": 2.64}, "agreement": "The slab's 5 methods with dispersion span 0.25 eV, or 10% of r²SCAN+rVV10's value."}, {"quantity": "energy of the highest saddle, from the reactants apart", "eV": {"r²SCAN+rVV10": 2.55, "HSE06-D3(BJ)": 2.54, "optB88-vdW": 2.47, "rev-vdW-DF2": 2.44, "ωB97M-V": 2.68, "r²SCAN+rVV10 in VASP": 2.56}, "agreement": "The slab's 5 methods with dispersion agree on the sign, and span 0.24 eV, or 9% of r²SCAN+rVV10's value."}, {"quantity": "reaction energy with all the products on the surface, from the reactants apart", "eV": {"r²SCAN+rVV10": 0.88, "HSE06-D3(BJ)": 0.76, "optB88-vdW": 0.83, "rev-vdW-DF2": 0.82, "ωB97M-V": 0.88, "r²SCAN+rVV10 in VASP": 0.87}, "agreement": "The slab's 5 methods with dispersion agree on the sign, and span 0.12 eV, or 14% of r²SCAN+rVV10's value."}, {"quantity": "reaction energy with the by-product in the gas, from the reactants apart", "eV": {"r²SCAN+rVV10": 1.75, "HSE06-D3(BJ)": 1.8, "optB88-vdW": 2.02, "rev-vdW-DF2": 1.65, "ωB97M-V": 1.82, "r²SCAN+rVV10 in VASP": 1.76}, "agreement": "The slab's 5 methods with dispersion agree on the sign, and span 0.37 eV, or 21% of r²SCAN+rVV10's value."}, {"quantity": "desorption energy of the by-product, which includes the surface's relaxation afterwards, with no barrier searched for", "eV": {"r²SCAN+rVV10": 0.87, "HSE06-D3(BJ)": 1.04, "optB88-vdW": 1.19, "rev-vdW-DF2": 0.83, "ωB97M-V": 0.95, "r²SCAN+rVV10 in VASP": 0.89}, "agreement": "The slab's 5 methods with dispersion agree on the sign, and span 0.36 eV, or 41% of r²SCAN+rVV10's value."}], "states": [{"state": "the path's start", "is": "a minimum", "energy_eV": -0.08, "lengths_Å": {"Si109–H143": 4.11, "H144–O106": 2.61, "H143–H144": 0.74, "Si109–O106": 1.66}, "bonded_neighbours_Å": {"O106": "Si71 1.60, Si109 1.66", "Si109": "O106 1.66, C114 1.86, C125 1.86, C110 1.86", "H143": "H144 0.74", "H144": "H143 0.74"}, "bader_charges_e": {"O106": -1.69, "Si109": 3.05, "H143": -0.01, "H144": 0.01, "sum over the atoms from the gas": 0.0}, "gap_eV": {"r²SCAN+rVV10": 5.37, "HSE06-D3(BJ)": 6.24}, "dipole_e_Å": 0.02}, {"state": "the saddle", "is": "a saddle", "energy_eV": 2.55, "lengths_Å": {"Si109–H143": 1.75, "H144–O106": 1.34, "H143–H144": 0.91, "Si109–O106": 2.11}, "angles_deg": {"H144–H143–Si109": 80, "O106–Si109–H143": 68, "H143–H144–O106": 153, "Si109–O106–H144": 59}, "imaginary_wavenumber_per_cm": 925, "bonded_neighbours_Å": {"O106": "Si71 1.60, Si109 2.11", "Si109": "H143 1.75, H144 1.83, C114 1.86, C110 1.86, C125 1.90, O106 2.11", "H143": "H144 0.91, Si109 1.75", "H144": "H143 0.91, Si109 1.83"}, "bader_charges_e": {"O106": -1.55, "Si109": 2.94, "H143": -0.43, "H144": 0.35}, "gap_eV": {"r²SCAN+rVV10": 5.14, "HSE06-D3(BJ)": 5.99}, "dipole_e_Å": 0.1}, {"state": "the path's end", "is": "a minimum", "energy_eV": 0.88, "lengths_Å": {"Si109–H143": 1.51, "H144–O106": 0.97, "H143–H144": 1.69, "Si109–O106": 3.43}, "bonded_neighbours_Å": {"O106": "H144 0.97, Si71 1.61", "Si109": "H143 1.51, C114 1.87, C110 1.87, C125 1.87", "H143": "Si109 1.51", "H144": "O106 0.97"}, "bader_charges_e": {"O106": -1.46, "Si109": 2.89, "H143": -0.71, "H144": 0.61}, "gap_eV": {"r²SCAN+rVV10": 5.47, "HSE06-D3(BJ)": 6.32}, "dipole_e_Å": 0.0}, {"state": "the surface after the step", "is": "a minimum", "lengths_Å": {"H144–O106": 0.96}, "bonded_neighbours_Å": {"O106": "H144 0.96, Si71 1.62", "H144": "O106 0.96"}, "bader_charges_e": {"O106": -1.43, "H144": 0.61}, "gap_eV": {"r²SCAN+rVV10": 6.3, "HSE06-D3(BJ)": 7.33}, "band_edges_from_the_vacuum_eV": {"r²SCAN+rVV10": {"highest_filled": -7.72, "lowest_empty": -1.43}, "HSE06-D3(BJ)": {"highest_filled": -8.56, "lowest_empty": -1.24}}, "dipole_e_Å": -0.13}, {"state": "the leaving gas", "is": "a molecule of SiC₁₀H₂₄", "lengths_Å": {"Si109–H143": 1.49}, "bonded_neighbours_Å": {"Si109": "H143 1.49, C114 1.87, C110 1.87, C125 1.89", "H143": "Si109 1.49"}, "bader_charges_e": {"Si109": 2.89, "H143": -0.72}, "homo_lumo_gap_eV": {"r²SCAN+rVV10": 6.71, "HSE06-D3(BJ)": 7.03}}], "vibrations_at_its_top": {"method": "r²SCAN+rVV10, harmonic, with imaginary wavenumbers written as negative", "moving_atoms": "C10H25OSi", "zero_point_energy_less_the_reactants_eV": 0.1, "wavenumbers_per_cm": [3123, 3114, 3102, 3101, 3092, 3081, 3066, 3058, 3053, 3027, 3025, 3024, 3023, 3019, 3015, 3012, 3005, 3002, 2990, 2985, 2983, 2978, 2976, 2350, 1645, 1497, 1494, 1488, 1480, 1479, 1470, 1469, 1467, 1452, 1448, 1444, 1440, 1437, 1395, 1383, 1382, 1378, 1353, 1335, 1333, 1319, 1316, 1290, 1275, 1273, 1268, 1245, 1229, 1187, 1176, 1136, 1126, 1086, 1072, 1061, 1045, 1036, 1018, 1014, 990, 961, 913, 870, 861, 841, 831, 810, 797, 781, 762, 734, 721, 716, 688, 644, 626, 519, 439, 408, 368, 357, 315, 293, 268, 259, 247, 232, 206, 196, 180, 167, 160, 150, 146, 135, 124, 110, 108, 84, 71, 54, 44, 36, 26, 26, -914]}, "positions_Å": {"the saddle": "Si71 10.38 0.71 14.53; O106 11.34 0.88 15.79; Si109 12.00 -0.01 17.58; C110 10.49 -1.10 17.58; H111 9.59 -0.53 17.38; H112 10.39 -1.61 18.55; H113 10.58 -1.88 16.82; C114 11.92 1.68 18.34; H115 12.70 2.32 17.91; H116 10.97 2.16 18.12; H117 12.08 1.64 19.42; C118 15.53 -8.50 15.70; C119 15.66 -7.00 15.98; C120 16.10 -6.70 17.41; C121 16.16 -5.21 17.76; C122 14.78 -4.56 17.85; C123 14.81 -3.08 18.24; C124 13.43 -2.44 18.11; C125 13.35 -0.96 18.52; H126 15.22 -8.69 14.68; H127 14.79 -8.95 16.37; H128 16.47 -9.02 15.87; H129 16.36 -6.55 15.27; H130 14.70 -6.52 15.78; H131 15.43 -7.21 18.11; H132 17.09 -7.15 17.57; H133 16.68 -5.08 18.72; H134 16.76 -4.68 17.01; H135 14.16 -5.11 18.56; H136 14.28 -4.65 16.88; H137 15.18 -2.97 19.26; H138 15.51 -2.54 17.59; H139 12.70 -3.02 18.69; H140 13.12 -2.55 17.06; H141 13.17 -0.87 19.59; H142 14.31 -0.46 18.33; H143 13.13 -0.29 16.27; H144 12.49 0.20 15.84", "the surface after the step": "Si71 10.31 0.69 14.51; O106 11.12 0.87 15.89; H144 11.94 0.39 16.02"}, "notes_on_the_results": {"doubts": ["In the saddle the molecule comes within 2.6 Å of its periodic image, so the values are those of a crowded layer."]}}], "rates": {"about": "Rates are by transition-state theory, from each named method's energies on r²SCAN+rVV10's structures, with a value for each temperature. The spread is the range of the methods' logarithms. rev-vdW-DF2 and optB88-vdW are close kin, so their agreement shows little. Gases are ideal, with their translation, rigid rotation, symmetry number and spin. Calculated vibrations are r²SCAN+rVV10's harmonic ones, of the whole molecule and of the surface's light atoms that it engages. A small imaginary one counts as real, and any under 50 cm⁻¹ is raised to that. Every site is taken to cover 0.2 nm², to match the calculated one, to ignore its neighbours and to trap each molecule that strikes it while it's empty. Desorption follows from that by detailed balance. “At once” marks a constant over kT/h, about 10¹³ s⁻¹, where this theory fails and no spread is given. A reaction's rate is how fast an unreacted site is converted for good, if that were its only reaction. A layer's group that leaves as a molecule counts as lost only once it's in the gas. The rate includes the wait for a molecule, so it can't exceed the collisions, and methods that all reach that limit may still differ on the barrier. Tunnelling, other conformers and a weakly bound molecule's free gliding are left out, so the spread isn't the whole error. These are single steps on an ideal face, and not rates of growth.", "celsius": [150, 250, 350, 450], "gas_pressure_Pa": 10, "log10_collisions_with_a_site_per_second": [5.3, 5.2, 5.2, 5.1], "the_whole_molecule": {"vibrations": "calculated", "entropy_of_adsorption_J_per_mol_K_at_250_C_and_1_bar": -75, "desorption": {"log10_rate_constant_per_second": {"r²SCAN+rVV10": ["at once", "at once", 13.0, 13.0], "rev-vdW-DF2": ["at once", 13.0, 13.0, 12.9], "optB88-vdW": [12.5, 12.6, 12.6, 12.6], "HSE06-D3(BJ)": [12.8, 12.8, 12.8, 12.8], "ωB97M-V": [12.8, 12.8, 12.8, 12.8], "spread": [null, null, 0.4, 0.4]}}, "log10_share_of_sites_taken_if_it_did_not_react": {"r²SCAN+rVV10": [-7.8, -7.9, -7.9, -7.8], "rev-vdW-DF2": [-7.7, -7.8, -7.8, -7.8], "optB88-vdW": [-7.2, -7.4, -7.4, -7.5], "HSE06-D3(BJ)": [-7.6, -7.6, -7.7, -7.7], "ωB97M-V": [-7.5, -7.6, -7.7, -7.7], "spread": [0.6, 0.5, 0.5, 0.3]}}, "reactions": [{"equation": "C₁₀H₂₃Si* + H₂ → C₁₀H₂₄Si + H*", "vibrations": "calculated", "over_its_transition_state_from_the_bound_molecule": {"log10_prefactor_per_second_at_250_C": 11.0, "arrhenius_activation_energy_eV_at_250_C": {"r²SCAN+rVV10": 2.61, "rev-vdW-DF2": 2.5, "optB88-vdW": 2.57, "HSE06-D3(BJ)": 2.62, "ωB97M-V": 2.75}, "log10_rate_constant_per_second": {"r²SCAN+rVV10": [-20.0, -14.1, -10.1, -7.2], "rev-vdW-DF2": [-18.8, -13.1, -9.2, -6.5], "optB88-vdW": [-19.6, -13.8, -9.8, -6.9], "HSE06-D3(BJ)": [-20.2, -14.2, -10.2, -7.3], "ωB97M-V": [-21.8, -15.5, -11.3, -8.2], "spread": [3.0, 2.4, 2.1, 1.7]}}, "log10_reverse_rate_constant_per_second": {"r²SCAN+rVV10": [-6.5, -2.9, -0.5, 1.3], "rev-vdW-DF2": [-5.9, -2.4, -0.1, 1.6], "optB88-vdW": [-6.1, -2.6, -0.3, 1.5], "HSE06-D3(BJ)": [-7.8, -4.0, -1.4, 0.5], "ωB97M-V": [-8.0, -4.2, -1.5, 0.4], "spread": [2.1, 1.8, 1.4, 1.2]}, "desorption_of_its_by_product": {"log10_prefactor_per_second_at_250_C": 18.4, "arrhenius_activation_energy_eV_at_250_C": {"r²SCAN+rVV10": 0.77, "rev-vdW-DF2": 0.72, "optB88-vdW": 1.09, "HSE06-D3(BJ)": 0.94, "ωB97M-V": 0.84}, "log10_rate_constant_per_second": {"r²SCAN+rVV10": [9.3, 11.0, 12.2, 13.0], "rev-vdW-DF2": [9.8, 11.5, 12.6, "at once"], "optB88-vdW": [5.5, 8.0, 9.6, 10.8], "HSE06-D3(BJ)": [7.2, 9.4, 10.8, 11.8], "ωB97M-V": [8.4, 10.3, 11.6, 12.5], "spread": [4.3, 3.5, 3.0, null]}}, "log10_chance_that_a_colliding_molecule_reacts_before_it_leaves": {"r²SCAN+rVV10": [-33.1, -27.2, -23.1, -20.2], "rev-vdW-DF2": [-31.8, -26.1, -22.2, -19.4], "optB88-vdW": [-32.1, -26.3, -22.4, -19.6], "HSE06-D3(BJ)": [-33.0, -27.1, -23.0, -20.1], "ωB97M-V": [-34.6, -28.4, -24.1, -21.0], "spread": [2.8, 2.3, 1.9, 1.6]}, "log10_rate_per_site_per_second": {"r²SCAN+rVV10": [-27.9, -22.0, -17.9, -15.0], "rev-vdW-DF2": [-26.5, -20.9, -17.0, -14.2], "optB88-vdW": [-26.9, -21.1, -17.2, -14.4], "HSE06-D3(BJ)": [-27.8, -21.9, -17.9, -15.0], "ωB97M-V": [-29.3, -23.1, -18.9, -15.9], "spread": [2.8, 2.2, 1.9, 1.7]}}]}, "run_times": ["r²SCAN+rVV10 relaxation in our DFT code, with the learned potential PET-MAD choosing the steps, 6 runs (109 to 144 atoms): 51 to 296 s each on 16 vCPUs (AMD EPYC, Intel Xeon).", "r²SCAN+rVV10 single point in our DFT code, with a search for lower electronic states, 9 runs (109 to 144 atoms): 68 to 176 s each on 16 vCPUs (AMD EPYC, Intel Xeon).", "r²SCAN+rVV10 relaxation of a molecule in our DFT code, with the learned potential PET-MAD choosing the steps (2 atoms): 13 s on 8 vCPUs (AMD EPYC).", "r²SCAN+rVV10 single point of a molecule in our DFT code, with a search for lower electronic states (2 atoms): 18 s on 8 vCPUs (AMD EPYC).", "search for the step's paths with the learned potential PET-MAD and D3(BJ) (144 atoms): 2,359 s on 32 vCPUs (Intel Xeon).", "r²SCAN+rVV10 search for saddles and their ends in our DFT code, with the learned potential PET-MAD choosing the steps (144 atoms): 1,509 s on 16 vCPUs (AMD EPYC).", "r²SCAN+rVV10 relaxation of a molecule in our DFT code, with the learned potential PET-MAD choosing the steps (35 atoms): 59 s on 16 vCPUs (AMD EPYC).", "r²SCAN+rVV10 single point of a molecule in our DFT code, with a search for lower electronic states (35 atoms): 78 s on 16 vCPUs (Intel Xeon).", "anneals by molecular dynamics, and relaxations with a learned potential, and not DFT (109 atoms): 67 s on one shared H100.", "rev-vdW-DF2 single point of a molecule in our DFT code, with a search for lower electronic states (2 atoms): 10 s on 8 vCPUs (AMD EPYC).", "optB88-vdW single point of a molecule in our DFT code, with a search for lower electronic states (2 atoms): 10 s on 8 vCPUs (AMD EPYC).", "HSE06-D3(BJ) single point of a molecule in our DFT code, with a search for lower electronic states (2 atoms): 9 s on 8 vCPUs (AMD EPYC).", "ωB97M-V single point of a molecule in our DFT code, with a search for lower electronic states (2 atoms): 25 s on 8 vCPUs (AMD EPYC).", "rev-vdW-DF2 single point of a molecule in our DFT code, with a search for lower electronic states (35 atoms): 25 s on 16 vCPUs (AMD EPYC).", "optB88-vdW single point of a molecule in our DFT code, with a search for lower electronic states (35 atoms): 62 s on 16 vCPUs (Intel Xeon).", "HSE06-D3(BJ) single point of a molecule in our DFT code, with a search for lower electronic states (35 atoms): 35 s on 16 vCPUs (AMD EPYC).", "ωB97M-V single point of a molecule in our DFT code, with a search for lower electronic states (35 atoms): 93 s on 16 vCPUs (AMD EPYC).", "rev-vdW-DF2 single point in our DFT code, with a search for lower electronic states (142 atoms): 92 s on 16 vCPUs (Intel Xeon).", "optB88-vdW single point in our DFT code, with a search for lower electronic states (142 atoms): 65 s on 16 vCPUs (Intel Xeon).", "HSE06-D3(BJ) single point in our DFT code, with a search for lower electronic states (142 atoms): 325 s on 16 vCPUs (Intel Xeon).", "ωB97M-V single point in our DFT code, with a search for lower electronic states (142 atoms): 743 s on 16 vCPUs (AMD EPYC).", "rev-vdW-DF2 single points on 4 structures in our DFT code, with a search for lower electronic states (144 atoms): 258 s on 16 vCPUs (Intel Xeon).", "optB88-vdW single points on 4 structures in our DFT code, with a search for lower electronic states (144 atoms): 150 s on 16 vCPUs (AMD EPYC).", "HSE06-D3(BJ) single points on 4 structures in our DFT code, with a search for lower electronic states (144 atoms): 1,791 s on 16 vCPUs (Intel Xeon).", "ωB97M-V single points on 4 structures in our DFT code, with a search for lower electronic states (144 atoms): 7,407 s on 16 vCPUs (Intel Xeon).", "r²SCAN+rVV10 force constants by finite differences in our DFT code, 12 runs (35 to 144 atoms): 213 to 2,550 s each on 16 vCPUs (AMD EPYC, Intel Xeon).", "r²SCAN+rVV10 force constants by finite differences in our DFT code (2 atoms): 25 s on 8 vCPUs (AMD EPYC)."]}